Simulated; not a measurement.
{"formula": "NbFeOsAl", "space_group": "F-43m", "property": "orbital make-up of the electronic states", "method": {"name": "r²SCAN, with Löwdin's projections of the states", "program": "our DFT code", "known_error": "In our tests on 61 crystals, our DFT code and VASP agreed within 0.05 eV on a centre and 1 point on a share nine times in ten, but another choice of orbitals often changes a share by 10 to 60% of itself, and typically moves a centre by 0.1 eV, or by 0.3 for an early metal's d and 0.7 for a metal's p."}, "notes": ["Our DFT code projects the states on free atoms' orbitals, made orthogonal by Löwdin's method, and our own script averages over energy, so counts and shares are approximate.", "A shell's centre is the mean energy of the middle 80% of its filled states, over all its element's atoms, and its marks are the means around their 10% and 90% points. Its count includes its share of the bonds, so a formally empty shell has one too.", "Energies are from the valence-band top, and states are counted down to −12 eV, or −17 for Nb 4d and Al 3p. A shell may have gaps between its marks, so its centre is a mean and needn't be a level. Weight in a distant band can pull a mark far out, and the centre too.", "The shares of the highest filled and the lowest empty state are means over any states that are degenerate with them. Those within 0.3 eV can differ, since a flatter band nearby can outweigh that state.", "The rest of the states lies in shells that aren't named, such as most elements' outer s, or in no orbital, as between the atoms. Most metals' empty p shells aren't projected on, so their neighbours' counts and shares take in part of that weight.", "These states are calculated without spin–orbit coupling, which would split Os 5d.", "The remaining notes are on the crystal's structure and ground state.", "r²SCAN puts the magnetic metals Cr, Fe and Co too low in energy beside many of their compounds, so one that has been made can seem unstable, most of all where that element is among its competing phases.", "In an intermetallic compound, boride, carbide or silicide of a transition metal, the gap in r²SCAN can be too wide as well as too narrow."], "values": {"filled_shells": {"Nb 4d": {"electrons_per_atom": 4.1, "centre_eV": -3.37, "lower_mark_eV": -5.8, "upper_mark_eV": -1.6}, "Fe 3d": {"electrons_per_atom": 7.0, "centre_eV": -1.61, "lower_mark_eV": -3.6, "upper_mark_eV": -0.7}, "Os 5d": {"electrons_per_atom": 7.1, "centre_eV": -3.06, "lower_mark_eV": -5.2, "upper_mark_eV": -1.1}, "Al 3p": {"electrons_per_atom": 2.3, "centre_eV": -3.76, "lower_mark_eV": -6.1, "upper_mark_eV": -1.3}}, "shares_within_0.3_eV_of_the_valence_band_top_percent": {"Fe 3d": 52, "Os 5d": 23, "Nb 4d": 14, "Al 3p": 5, "the rest": 6}, "shares_within_0.3_eV_of_the_conduction_band_bottom_percent": {"Nb 4d": 86, "Fe 3d": 5, "Al 3p": 5, "Os 5d": 1, "the rest": 3}, "shares_of_the_highest_filled_state_percent": {"Fe 3d": 49, "Os 5d": 23, "Nb 4d": 21, "the rest": 7}, "shares_of_the_lowest_empty_state_percent": {"Nb 4d": 97, "the rest": 3}}, "structure": {"cell": {"a": 6.063}, "sites": [["Nb", "4a", 0, 0, 0], ["Fe", "4c", 0.25, 0.25, 0.25], ["Os", "4d", 0.75, 0.75, 0.75], ["Al", "4b", 0.5, 0.5, 0.5]], "relaxed_in": "r²SCAN", "starting_structure": "a calculated one from the Open Quantum Materials Database"}, "ground_state": {"method": "r²SCAN", "program": "our DFT code", "energy_above_hull_meV_per_atom": 14, "magnetic_order": "none"}, "run_times": {"this_property": ["Our DFT code, r²SCAN single point with density of states (4 atoms, 8×8×8 k-mesh, 16×16×16 k-mesh for the density of states): 7 s on 4 vCPUs (AMD EPYC)."]}}